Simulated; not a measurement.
{"formula": "MgZn3F8", "space_group": "Cm", "property": "refractive index and optical absorption", "method": {"name": "r²SCAN by independent particles, moved to HSE06's gap, without excitons, local fields, phonons or spin–orbit coupling", "program": "dft", "known_error": "In our tests on 54 crystals with direct gaps over 1.2 eV, it missed the refractive index measured below the gap by 3% on average, while Abbe numbers were about a quarter too high, and absorption near the edge was often only half the measured."}, "notes": ["The onsets rest on HSE06's gap, which is too narrow in such halides, and leave out excitons, which lower a real edge and so take back part of that error. In our tests on five, that gap lay from 1.5 eV under the measured edge of absorption to 0.3 above it.", "The remaining notes are on the crystal's structure and ground state.", "The gap of a halide in r²SCAN is typically 25 to 35% too narrow, by our tests."], "structure": {"cell": {"a": 12.755, "b": 3.901, "c": 6.671, "beta": 106.92}, "sites": [["Mg", "2a", 0, 0, 0], ["Zn", "2a", 0.1008, 0, 0.5893], ["Zn", "2a", 0.2994, 0, 0.0063], ["Zn", "2a", 0.3992, 0, 0.5939], ["F", "2a", 0.0616, 0, 0.2927], ["F", "2a", 0.1359, 0, 0.9172], ["F", "2a", 0.2637, 0, 0.6822], ["F", "2a", 0.3294, 0, 0.3028], ["F", "2a", 0.468, 0, 0.9502], ["F", "2a", 0.5605, 0, 0.5982], ["F", "2a", 0.8415, 0, 0.0003], ["F", "2a", 0.9359, 0, 0.6655]], "relaxed_in": "r²SCAN", "starting_structure": "a calculated one from the Alexandria database"}, "values": {"refractive_index_at_long_wavelengths": 1.42, "electronic_permittivity": 2.0, "refractive_index_at_589_nm": 1.42, "birefringence_at_long_wavelengths": 0.006, "birefringence_at_589_nm": 0.006, "abbe_number": 90, "onset_of_direct_absorption_at_1_per_μm_eV": 7.45, "onset_above_band_gap_eV": 0.88, "onset_of_direct_absorption_at_10_per_μm_eV": 8.16, "direct_absorption_at_589_nm_per_μm": 0, "efficiency_of_an_ideal_solar_cell_0.5_μm_thick_by_direct_absorption_percent": 0.0}, "ground_state": {"method": "r²SCAN", "program": "dft", "energy_above_hull_meV_per_atom": 68, "magnetic_order": "none"}, "notes_on_the_results": {"notes": ["Every transition is moved up by 1.79 eV, which makes the least direct gap 7.02 eV, as in HSE06. The band gap in HSE06 is 6.57 eV, and without phonons nothing is absorbed between the two.", "The transition across r²SCAN's least direct gap, at Γ, is weak: its Kane energy 2|p|²/m is 0.11 eV, as a mean over polarisations. The first transition at that point whose mean Kane energy is 1 eV or more lies 0.44 eV higher.", "Direct absorption that is under 1 per μm, but can still matter in a thick piece, begins at the least direct gap of 7.02 eV.", "Some polarisation reaches 1 per μm at 7.28 eV, and at 7.48 eV all of them do, a spread of 0.19 eV. The first polarisation lies perpendicular to the ab plane and the last along b, 90° apart."]}, "run_times": {"this_property": ["HSE06 single point with band energies (12 atoms, 36 k-points, bands at 3 k-points): 13 s on 16 vCPUs (AMD EPYC).", "r²SCAN single point with independent-particle optics, 2 runs (12 atoms, 120 k-points): 24 s (1 k-point for the optics, 23 empty bands) and 3.9 min (36 empty bands) on 4 vCPUs (AMD EPYC).", "Together these used 21 vCPU-minutes."]}}